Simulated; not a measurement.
{"formula": "La2Au6Ge3", "space_group": "P-62m", "property": "orbital make-up of the electronic states", "method": {"name": "r²SCAN, with Löwdin's projections of the states", "program": "our DFT code", "known_error": "In our tests on 61 crystals, our DFT code and VASP agreed within 0.05 eV on a centre and 1 point on a share nine times in ten, but another choice of orbitals often changes a share by 10 to 60% of itself, and typically moves a centre by 0.1 eV, or by 0.3 for an early metal's d and 0.7 for a metal's p."}, "notes": ["Our DFT code projects the states on free atoms' orbitals, made orthogonal by Löwdin's method, and our own script averages over energy, so counts and shares are approximate.", "A shell's centre is the mean energy of the middle 80% of its filled states, over all its element's atoms, and its marks are the means around their 10% and 90% points. Its count includes its share of the bonds, so a formally empty shell has one too.", "Energies are from the Fermi level, and states are counted down to −12 eV, or −17 for La 5d, Ge 4s and Ge 4p. A shell may have gaps between its marks, so its centre is a mean and needn't be a level. Weight in a distant band can pull a mark far out, and the centre too.", "Densities of states are of both spins, and are converged to about 5%, except beside narrow peaks and in dips. Those at the Fermi level are averaged over about 0.1 eV, so beside a steep edge they take in its tail.", "The rest of the states lies in shells that aren't named, such as most elements' outer s, or in no orbital, as between the atoms. Most metals' empty p shells aren't projected on, so their neighbours' counts and shares take in part of that weight.", "The d shell of La is wide enough to take in part of the neighbours' states, so its weight in the filled states and at the Fermi level can be too high.", "The f shell of La is empty in the free atom, so its count is mixed in from other states, and its weight in the filled states and at the Fermi level depends much on the projection.", "These states are calculated without spin–orbit coupling, which would split Au 5d."], "structure": {"cell": {"a": 7.796, "c": 4.483}, "sites": [["La", "2c", "1/3", "2/3", 0], ["Au", "3f", 0.2078, 0, 0], ["Au", "3g", 0.6767, 0, 0.5], ["Ge", "3g", 0.3527, 0, 0.5]], "relaxed_in": "r²SCAN", "starting_structure": "a calculated one from the Alexandria database"}, "values": {"filled_shells": {"La 5d": {"electrons_per_atom": 2.1, "centre_eV": -3.01, "lower_mark_eV": -7.7, "upper_mark_eV": -0.4}, "La 4f": {"electrons_per_atom": 0.2, "centre_eV": -2.22, "lower_mark_eV": -5.7, "upper_mark_eV": -0.2}, "Au 5d": {"electrons_per_atom": 9.6, "centre_eV": -4.99, "lower_mark_eV": -6.3, "upper_mark_eV": -3.4}, "Ge 4s": {"electrons_per_atom": 1.5, "centre_eV": -9.19, "lower_mark_eV": -10.7, "upper_mark_eV": -2.6}, "Ge 4p": {"electrons_per_atom": 3.1, "centre_eV": -3.67, "lower_mark_eV": -6.6, "upper_mark_eV": -0.6}}, "states_at_the_fermi_level_per_eV_per_atom": 0.43, "mean_states_per_eV_per_atom_in_ranges_from_the_fermi_level": {"−1.5 to 0 eV": 0.4, "−0.3 to 0 eV": 0.45, "0 to 0.3 eV": 0.5, "0 to 1.5 eV": 0.39}, "shares_at_the_fermi_level_percent": {"Ge 4p": 32, "La 5d": 27, "Au 5d": 15, "La 4f": 4, "Ge 4s": 2, "the rest": 20}, "states_at_the_fermi_level_per_eV_per_atom_of_its_element": {"La 5d": 0.62, "La 4f": 0.1, "Au 5d": 0.12, "Ge 4s": 0.03, "Ge 4p": 0.5}}, "ground_state": {"method": "r²SCAN", "program": "our DFT code", "energy_above_hull_meV_per_atom": 18, "magnetic_order": "none"}, "repeats": [{"of": "the analysis of the shells", "report": ["Our own script projected VASP's r²SCAN states of our DFT code's structure on free atoms' orbitals, made orthogonal by Löwdin's method, so counts and shares are approximate.", "Filled states per atom, of the shells that this analysis covers, with their centre, and in brackets their mean energies around the 10% and the 90% mark: La 5d, 2.1 electrons at −3.02 eV (−7.77 to −0.36); La 4f, 0.2 electrons at −2.28 eV (−5.81 to −0.21); Au 5d, 9.6 electrons at −5.01 eV (−6.34 to −3.44); Ge 4s, 1.5 electrons at −9.14 eV (−10.68 to −2.56); Ge 4p, 3.1 electrons at −3.66 eV (−6.58 to −0.64).", "Energies are from the Fermi level, and states are counted down to −12 eV, or −17 for La 5d, Ge 4s and Ge 4p. A shell may have gaps between its marks, and a little weight in a distant band can pull either one far out. The d shell of La is wide enough to take in part of its neighbours' states, so its count can be too high. The f shell of La is empty in the free atom, so what is counted in it is mixed in from other states, and depends much on the projection."]}, {"of": "the analysis of the Fermi level", "report": ["Our own script projected VASP's r²SCAN states of our DFT code's structure on free atoms' orbitals, made orthogonal by Löwdin's method, so counts and shares are approximate.", "States at the Fermi level, per eV and per atom of each element: La 5d 0.644, La 4f 0.109, Au 5d 0.119, Ge 4s 0.031 and Ge 4p 0.520. So the states there are 27% La 5d, 5% La 4f, 15% Au 5d, 2% Ge 4s, 32% Ge 4p and 20% in other orbitals. The d shell of La is wide enough to take in part of its neighbours' states, so its share can be too high. The f shell of La is empty in the free atom, so its share depends much on the projection.", "All the states, of both spins, per eV and atom: 0.437 at the Fermi level. Below it they average 0.440 over 0.3 eV and 0.403 over 1.5 eV, and above it 0.501 and 0.390.", "Within 1.5 eV of the Fermi level, and averaged over about 0.1 eV, that density is highest (0.68) at the upper end of that range. It is lowest (0.11) at +1.30 eV."]}], "notes_on_the_results": {"notes": ["Within 1.5 eV of the Fermi level the density of states, per eV and atom and averaged over about 0.1 eV, is highest (0.66) at the upper end of that range. Within 1.5 eV of the Fermi level it is lowest (0.10) at +1.30 eV."]}, "run_times": {"this_property": ["Our DFT code, r²SCAN single point with density of states (11 atoms, 288 k-points, 1,500-point k-mesh for the density of states): 39 s on 16 vCPUs (AMD EPYC)."]}}